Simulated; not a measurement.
{"formula": "MgHf4Rh5", "space_group": "P4/mmm", "property": "orbital make-up of the electronic states", "method": {"name": "r²SCAN, with Löwdin's projections of the states", "program": "our DFT code", "known_error": "In our tests on 61 crystals, our DFT code and VASP agreed within 0.05 eV on a centre and 1 point on a share nine times in ten, but another choice of orbitals often changes a share by 10 to 60% of itself, and typically moves a centre by 0.1 eV, or by 0.3 for an early metal's d and 0.7 for a metal's p."}, "notes": ["Our DFT code projects the states on free atoms' orbitals, made orthogonal by Löwdin's method, and our own script averages over energy, so counts and shares are approximate.", "A shell's centre is the mean energy of the middle 80% of its filled states, over all its element's atoms, and its marks are the means around their 10% and 90% points. Its count includes its share of the bonds, so a formally empty shell has one too.", "Energies are from the Fermi level, and states are counted down to −12 eV, or −17 for Hf 5d. A shell may have gaps between its marks, so its centre is a mean and needn't be a level. Weight in a distant band can pull a mark far out, and the centre too.", "Densities of states are of both spins, and are converged to about 5%, except beside narrow peaks and in dips. Those at the Fermi level are averaged over about 0.1 eV, so beside a steep edge they take in its tail.", "The rest of the states lies in shells that aren't named, such as most elements' outer s, or in no orbital, as between the atoms. Most metals' empty p shells aren't projected on, so their neighbours' counts and shares take in part of that weight.", "These states are calculated without spin–orbit coupling, which would split Hf 5d."], "structure": {"cell": {"a": 3.283, "c": 15.622}, "sites": [["Mg", "1a", 0, 0, 0], ["Hf", "2g", 0, 0, 0.1935], ["Hf", "2g", 0, 0, 0.3987], ["Rh", "1d", 0.5, 0.5, 0.5], ["Rh", "2h", 0.5, 0.5, 0.102], ["Rh", "2h", 0.5, 0.5, 0.2986]], "relaxed_in": "r²SCAN", "starting_structure": "a calculated one from the Alexandria database"}, "values": {"filled_shells": {"Hf 5d": {"electrons_per_atom": 2.9, "centre_eV": -3.39, "lower_mark_eV": -5.2, "upper_mark_eV": -0.8}, "Rh 4d": {"electrons_per_atom": 8.4, "centre_eV": -3.31, "lower_mark_eV": -4.8, "upper_mark_eV": -1.8}}, "states_at_the_fermi_level_per_eV_per_atom": 0.6, "mean_states_per_eV_per_atom_in_ranges_from_the_fermi_level": {"−1.5 to 0 eV": 0.38, "−0.3 to 0 eV": 0.57, "0 to 0.3 eV": 0.71, "0 to 1.5 eV": 0.91}, "shares_at_the_fermi_level_percent": {"Rh 4d": 42, "Hf 5d": 40, "the rest": 19}, "states_at_the_fermi_level_per_eV_per_atom_of_its_element": {"Hf 5d": 0.59, "Rh 4d": 0.5}}, "ground_state": {"method": "r²SCAN", "program": "our DFT code", "energy_above_hull_meV_per_atom": 47, "magnetic_order": "none"}, "notes_on_the_results": {"notes": ["Within 1.5 eV of the Fermi level the density of states, per eV and atom and averaged over about 0.1 eV, is highest (1.10) at +1.00 eV. Within 1.5 eV of the Fermi level it is lowest (0.24) at −0.95 eV."]}, "run_times": {"this_property": ["Our DFT code, r²SCAN single point with density of states (10 atoms, 363 k-points, 2,000-point k-mesh for the density of states): 35 s on 16 vCPUs (Intel Xeon)."]}}